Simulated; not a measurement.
{"material": "amorphous SiO₂/largely crystalline HfO₂ with an oxide layer of 75% Yb and 25% In", "family": "dipole layers between amorphous silica and largely crystalline hafnia", "design": {"dopant": "Yb", "codopant": "In", "share": 25}, "added_cations_1e14_per_cm2": {"In": 1.81, "Yb": 5.44}, "method": "Learned potentials made this structure. NEP89 quenched the two films, and PET-MAD relaxed them, and then, with every mass set to 25 u, melted the middle of the stack at 5000 K, held it at 3200 K for 4.5 ps, cooled it to 1400 K in 9 ps and then to 100 K, and relaxed it. r²SCAN in VASP at 420 eV (PAW, Γ point, dipole correction) then relaxed it for up to 12 steps, towards 0.12 eV/Å. Atoms tagged 0 stayed where the potentials put them, and those tagged 2 moved as one body. A threshold shift is the vacuum step of a blank, which is the same stack with a layer of HfO₂, less this stack's. The learned potential is poor for open 4f shells, so it melted Lu in place of Yb, and only the DFT relaxation tells the two apart. There Yb is trivalent, with its 4f electrons held in the core, so their levels are left out of the gap. Our DFT code has no PAW file of Eu, Gd or Yb with 4f in the core, so VASP calculated these cells. The undoped ones are our DFT code's.", "check_against_measurements": "This method missed its check: for six elements, differences between mean shifts were 0.32 V off, where 0.25 was allowed and predicting no change gives 0.44. That supports a large change's direction, and not its size. The other quantities are unchecked. No measured shift was compared for In. No measured shift was compared for Yb.", "limits": "There is no silicon channel, gate metal or fixed charge, and the layer was put at the interface by hand. The potentials have no explicit long-range electrostatics. PET-MAD's energies favour large dipoles more than r²SCAN's do, so it probably exaggerates differences between layers. The slab's free faces can set its gap. The melt's height is fixed by an assumed volume for each oxide, which the added thickness mostly repeats.", "note": "This is one small glass. Its step scatters from glass to glass by 0.6 to 1.2 V, depending on the layer, so only the mean of many is a prediction. A state's shares are of its weight inside VASP's PAW spheres, and another division would give other shares.", "zero_of_the_shifts": "The blank only adds HfO₂ to HfO₂, which should shift nothing, yet its vacuum step lies 0.26 ± 0.05 V from that of the stack with no layer, for an unknown cause. So the zero of these shifts is unsure by about that much, and those from the blank were mostly more negative than the measured ones. This layer's mean shift is negative from the blank and positive from the stack with no layer, so the calculation doesn't show which way it moves a threshold.", "threshold_shift_of_all_cells_V": {"mean": -0.165, "standard_error": 0.072, "cells": 125, "mean_from_the_stack_with_no_layer": 0.103}, "r2SCAN": {"vacuum_step_hafnia_less_silica_eV": -1.443, "slab_gap_eV": 3.439, "highest_filled_state_shares": {"O": 0.92, "Si": 0.0, "Hf": 0.01, "Yb": 0.06, "In": 0.0}, "lowest_empty_state_shares": {"O": 0.14, "Si": 0.0, "Hf": 0.86, "Yb": 0.0, "In": 0.0}, "threshold_shift_V": -0.057, "largest_force_left_eV_per_angstrom": 0.091, "dopants": {"In": {"effective_coordination_number": 5.14, "oxygen_bond_angstrom": 2.133, "share_of_its_oxygens_on_Si": 0.22, "share_of_its_oxygens_on_Hf": 0.56}, "Yb": {"effective_coordination_number": 5.13, "oxygen_bond_angstrom": 2.226, "share_of_its_oxygens_on_Si": 0.38, "share_of_its_oxygens_on_Hf": 0.54}}, "Si_O_Si_bridges": 43, "oxygens_on_one_Si": 10, "O_O_bonds": 0}, "structure_from_the_learned_potentials": {"cell_angstrom": [10.5, 10.5, 29.0], "elements": "O Si O O O O Si O O O Si O O O Si O O Si O Si O Si O O O Si O Si Si O Si Si O O O O Si O O O O O Si O O O O O Si Si Si Si O O O O O O O O Si O O Si Si Si O O Si O Si O O Hf O Hf Hf Hf Hf O Hf O Hf Hf O O Hf O Hf O Hf O Hf O O Hf O O O Hf O Hf O O O O O O O O O O Hf O O O O O O O O O O O Hf Hf Hf O Hf O O Hf O O O O Hf O Hf O Hf O O O O O Yb In Yb Yb O O O O O Yb Yb Yb O In O O O O", "tags": "01010000100110100100010101110100001000111101111011010101101111101001001111221122122112121211222211111221222112212122211112221221111212111222212111111111111111111111", "positions_angstrom": [[2.121, 7.28, 5.254], [6.357, 9.479, 9.729], [10.264, 1.556, 7.989], [3.107, 7.518, 14.532], [2.691, 8.242, 7.743], [8.355, 8.876, 6.808], [4.831, 10.38, 6.138], [0.05, 10.174, 6.028], [5.761, 2.108, 11.92], [6.27, 8.581, 8.376], [0.687, 0.964, 6.765], [2.521, 9.067, 11.434], [1.391, 2.47, 9.968], [10.127, 7.461, 5.625], [1.942, 7.506, 11.37], [0.096, 8.623, 8.041], [5.405, 4.219, 6.404], [5.675, 4.744, 10.009], [1.073, 3.748, 7.594], [0.381, 2.865, 8.748], [3.674, 9.359, 5.559], [9.218, 3.387, 11.081], [3.021, 3.514, 5.731], [7.706, 8.953, 10.419], [0.8, 4.905, 5.27], [4.334, 6.465, 14.399], [5.676, 7.38, 14.277], [4.966, 1.513, 13.229], [0.868, 6.426, 5.838], [6.443, 3.346, 9.686], [1.425, 3.586, 6.018], [3.498, 0.993, 8.36], [4.831, 1.484, 5.664], [4.603, 10.494, 7.73], [6.457, 0.637, 9.724], [6.742, 6.724, 6.647], [9.913, 8.779, 6.579], [4.023, 2.496, 7.962], [3.421, 0.657, 9.948], [2.236, 3.836, 12.076], [6.877, 9.432, 12.808], [8.761, 4.729, 11.876], [6.857, 8.356, 6.89], [4.326, 4.305, 10.757], [3.072, 6.395, 11.499], [9.712, 3.683, 9.559], [6.466, 5.648, 11.132], [1.055, 6.288, 7.456], [3.431, 4.882, 11.945], [7.576, 5.787, 12.324], [1.317, 7.613, 8.346], [8.125, 8.852, 11.987], [0.813, 2.128, 5.615], [9.469, 9.647, 12.288], [2.126, 0.716, 7.508], [4.24, 0.162, 12.557], [1.645, 1.108, 12.309], [6.137, 9.443, 5.894], [8.205, 2.142, 11.077], [1.295, 7.312, 9.911], [3.805, 10.069, 11.117], [10.395, 2.984, 12.122], [4.141, 5.184, 13.398], [5.452, 5.758, 7.017], [6.667, 1.996, 10.592], [3.242, 7.932, 6.226], [4.287, 6.706, 6.41], [4.977, 9.132, 10.521], [4.372, 2.923, 6.419], [5.309, 5.519, 8.624], [1.402, 2.509, 11.627], [8.244, 7.247, 12.325], [4.452, 9.89, 20.158], [6.188, 4.818, 19.188], [2.58, 3.386, 21.725], [4.33, 4.8, 22.211], [1.171, 5.793, 18.223], [9.672, 0.445, 19.152], [4.33, 10.048, 22.224], [6.084, 5.912, 21.931], [5.788, 8.52, 19.037], [9.579, 3.383, 21.729], [0.83, 4.798, 22.211], [2.459, 8.85, 19.597], [7.399, 5.296, 13.877], [2.58, 0.66, 21.928], [9.29, 7.544, 19.799], [4.329, 8.674, 23.696], [0.158, 2.334, 16.85], [7.826, 3.425, 23.684], [3.693, 7.974, 16.688], [0.579, 9.002, 14.948], [9.581, 2.132, 23.313], [2.579, 8.634, 21.741], [4.326, 3.428, 23.682], [0.831, 10.046, 22.224], [6.303, 2.861, 18.858], [7.883, 4.575, 20.155], [7.262, 7.254, 19.579], [9.666, 3.825, 19.414], [3.867, 1.738, 19.129], [7.832, 4.798, 22.214], [0.83, 6.232, 23.742], [5.871, 10.489, 18.103], [4.33, 0.989, 23.741], [6.077, 3.388, 21.727], [6.078, 8.636, 21.741], [0.034, 4.202, 17.553], [4.948, 2.638, 16.457], [0.831, 0.988, 23.743], [0.833, 3.427, 23.682], [0.661, 2.159, 19.119], [2.58, 7.379, 23.32], [6.885, 4.92, 17.288], [7.836, 6.232, 23.744], [9.58, 0.655, 21.933], [6.082, 0.661, 21.93], [8.783, 2.271, 18.394], [0.785, 10.055, 20.101], [7.784, 0.057, 20.079], [10.087, 0.414, 17.164], [9.581, 5.91, 21.926], [9.578, 8.632, 21.74], [4.33, 6.233, 23.74], [5.787, 1.119, 19.684], [7.829, 10.046, 22.226], [6.08, 2.136, 23.311], [0.991, 4.595, 20.1], [2.689, 3.282, 19.556], [4.346, 4.56, 20.063], [2.768, 9.539, 17.752], [2.581, 2.137, 23.31], [3.979, 7.564, 18.971], [2.579, 5.912, 21.926], [2.648, 4.434, 17.967], [1.043, 7.405, 19.567], [6.127, 9.472, 14.606], [7.83, 0.987, 23.746], [9.582, 7.378, 23.32], [0.83, 8.674, 23.696], [6.082, 7.381, 23.322], [1.211, 4.789, 14.739], [7.825, 8.672, 23.698], [2.057, 2.077, 16.317], [6.005, 0.97, 14.376], [4.354, 9.63, 15.688], [3.832, 0.865, 16.951], [1.03, 6.902, 14.778], [0.848, 9.765, 12.982], [7.019, 2.843, 16.774], [9.411, 6.424, 15.421], [4.35, 5.781, 15.873], [7.694, 8.809, 15.619], [5.727, 7.787, 17.19], [9.123, 2.91, 15.585], [7.22, 6.565, 15.751], [3.305, 3.75, 15.473], [9.64, 4.512, 14.306], [9.619, 5.904, 18.847], [9.608, 9.039, 16.307], [3.92, 2.509, 13.87], [1.802, 7.052, 16.844], [9.305, 8.915, 18.419], [0.928, 7.513, 12.606]]}, "structure_after_r2SCAN": {"cell_angstrom": [10.5, 10.5, 29.0], "elements": "O Si O O O O Si O O O Si O O O Si O O Si O Si O Si O O O Si O Si Si O Si Si O O O O Si O O O O O Si O O O O O Si Si Si Si O O O O O O O O Si O O Si Si Si O O Si O Si O O Hf O Hf Hf Hf Hf O Hf O Hf Hf O O Hf O Hf O Hf O Hf O O Hf O O O Hf O Hf O O O O O O O O O O Hf O O O O O O O O O O O Hf Hf Hf O Hf O O Hf O O O O Hf O Hf O Hf O O O O O Yb In Yb Yb O O O O O Yb Yb Yb O In O O O O", "tags": "01010000100110100100010101110100001000111101111011010101101111101001001111221122122112121211222211111221222112212122211112221221111212111222212111111111111111111111", "positions_angstrom": [[2.121, 7.28, 5.254], [6.406, 9.47, 9.713], [10.264, 1.556, 7.989], [3.1, 7.477, 14.244], [2.691, 8.242, 7.743], [8.355, 8.876, 6.808], [4.831, 10.38, 6.138], [0.05, 10.174, 6.028], [5.814, 2.082, 11.866], [6.27, 8.581, 8.376], [0.687, 0.964, 6.765], [2.582, 9.029, 11.379], [1.397, 2.451, 9.944], [10.127, 7.461, 5.625], [2.001, 7.469, 11.308], [0.096, 8.623, 8.041], [5.405, 4.219, 6.404], [5.688, 4.691, 9.961], [1.073, 3.748, 7.594], [0.381, 2.865, 8.748], [3.674, 9.359, 5.559], [9.234, 3.383, 11.054], [3.021, 3.514, 5.731], [7.783, 8.916, 10.326], [0.8, 4.905, 5.27], [4.338, 6.44, 14.197], [5.678, 7.355, 14.076], [4.987, 1.52, 13.16], [0.868, 6.426, 5.838], [6.5, 3.324, 9.631], [1.425, 3.586, 6.018], [3.498, 0.993, 8.36], [4.831, 1.484, 5.664], [4.603, 10.494, 7.73], [6.507, 0.62, 9.682], [6.742, 6.724, 6.647], [9.913, 8.779, 6.579], [4.023, 2.496, 7.962], [3.455, 0.648, 9.949], [2.216, 3.86, 12.003], [6.906, 9.509, 12.658], [8.756, 4.723, 11.838], [6.857, 8.356, 6.89], [4.328, 4.201, 10.657], [3.135, 6.358, 11.386], [9.722, 3.705, 9.54], [6.439, 5.604, 11.101], [1.055, 6.288, 7.456], [3.455, 4.834, 11.826], [7.56, 5.781, 12.267], [1.317, 7.613, 8.346], [8.159, 8.847, 11.903], [0.813, 2.128, 5.615], [9.512, 9.615, 12.212], [2.126, 0.716, 7.508], [4.307, 0.118, 12.543], [1.691, 1.113, 12.261], [6.137, 9.443, 5.894], [8.252, 2.117, 11.039], [1.3, 7.283, 9.885], [3.856, 10.045, 11.092], [10.408, 2.985, 12.099], [4.198, 5.117, 13.255], [5.452, 5.758, 7.017], [6.72, 1.975, 10.541], [3.242, 7.932, 6.226], [4.287, 6.706, 6.41], [5.037, 9.118, 10.515], [4.372, 2.923, 6.419], [5.309, 5.519, 8.624], [1.411, 2.512, 11.597], [8.208, 7.246, 12.277], [4.264, 9.853, 19.766], [5.977, 4.655, 18.767], [2.374, 3.323, 21.289], [4.125, 4.737, 21.775], [0.934, 5.693, 17.798], [9.462, 0.334, 18.78], [4.124, 9.984, 21.789], [5.879, 5.849, 21.495], [5.689, 8.507, 18.762], [9.373, 3.319, 21.293], [0.624, 4.734, 21.775], [2.259, 8.753, 19.189], [7.392, 5.276, 13.816], [2.374, 0.597, 21.493], [9.142, 7.434, 19.44], [4.123, 8.61, 23.26], [0.037, 2.184, 16.529], [7.62, 3.362, 23.248], [3.627, 7.934, 16.428], [0.66, 8.988, 14.794], [9.375, 2.068, 22.877], [2.374, 8.571, 21.305], [4.121, 3.365, 23.246], [0.626, 9.983, 21.789], [6.152, 2.742, 18.47], [7.672, 4.515, 19.739], [7.145, 7.231, 19.275], [9.44, 3.76, 18.986], [3.673, 1.69, 18.754], [7.626, 4.735, 21.778], [0.624, 6.169, 23.306], [5.691, 10.454, 17.727], [4.125, 0.926, 23.305], [5.872, 3.325, 21.291], [5.872, 8.572, 21.305], [-0.204, 4.095, 17.135], [4.745, 2.64, 16.231], [0.625, 0.925, 23.307], [0.627, 3.363, 23.246], [0.508, 2.106, 18.711], [2.375, 7.316, 22.884], [6.775, 4.773, 16.929], [7.63, 6.169, 23.309], [9.374, 0.592, 21.498], [5.877, 0.597, 21.495], [8.612, 2.146, 18.056], [0.61, 9.989, 19.698], [7.546, -0.092, 19.677], [9.94, 0.302, 16.83], [9.376, 5.847, 21.491], [9.373, 8.568, 21.304], [4.124, 6.17, 23.304], [5.564, 1.058, 19.305], [7.623, 9.982, 21.791], [5.875, 2.073, 22.876], [0.776, 4.537, 19.669], [2.454, 3.192, 19.149], [4.13, 4.474, 19.642], [2.613, 9.499, 17.397], [2.375, 2.073, 22.874], [3.859, 7.557, 18.626], [2.373, 5.849, 21.49], [2.416, 4.336, 17.55], [0.862, 7.307, 19.154], [6.077, 9.458, 14.413], [7.625, 0.924, 23.31], [9.376, 7.315, 22.884], [0.625, 8.61, 23.26], [5.876, 7.318, 22.886], [1.128, 4.777, 14.584], [7.62, 8.609, 23.262], [1.916, 1.998, 15.965], [6.02, 1.021, 14.362], [4.278, 9.571, 15.406], [3.666, 0.804, 16.592], [1.032, 6.882, 14.538], [0.903, 9.748, 12.864], [6.832, 2.661, 16.355], [9.402, 6.544, 15.354], [4.279, 5.798, 15.69], [7.61, 8.805, 15.407], [5.673, 7.75, 16.93], [9.008, 2.754, 15.257], [7.14, 6.558, 15.63], [3.171, 3.763, 15.289], [9.568, 4.471, 14.224], [9.409, 5.821, 18.43], [9.567, 8.842, 16.008], [3.888, 2.502, 13.7], [1.773, 6.996, 16.579], [9.149, 8.834, 18.1], [0.915, 7.47, 12.468]]}, "run_times": ["melt and quench of 2 cells with the learned potential PET-MAD, 64 runs (164 atoms): 4,088 to 6,541 s each on 4 vCPUs (AMD EPYC).", "r²SCAN relaxation in VASP, 127 runs (164 atoms): 902 to 9,894 s each on 16 vCPUs (AMD EPYC, Intel Xeon).", "HSE06 single point in VASP, 4 runs (164 atoms): 1,234 to 2,274 s each on 16 vCPUs (AMD EPYC).", "r²SCAN relaxation in VASP, with no result as it passed its time limit: 24,004 s on 16 vCPUs (AMD EPYC)."]}